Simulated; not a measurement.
{"formula": "Gd5Fe2B6", "space_group": "R-3m", "property": "Mössbauer parameters", "of": {"nucleus": "155Gd"}, "method": {"name": "r²SCAN", "program": "dft", "known_error": "In our tests its isomer shifts missed 17 measured ones by 0.02 mm/s on average, of a range of 0.7."}, "notes": ["The parameters are for atoms at rest. Velocities are for the γ ray of 86.5 keV. The coupling is eQVzz, for the ground level's tabulated quadrupole moment Q of +1270 mb (Stone, IAEA, INDC(NDS)-0833, 2021). A site's number counts its element's sites in the structure's order.", "The isomer shift is against a source in SmPd₃, from the density at the nucleus by a straight line that is fitted to the measured shifts of 17 sites. Thirteen of those sites are in closely related silicides, and none is in an oxide. In our tests on three metals, Vzz was 0.4 to 1.6 times the measured one.", "Spin–orbit coupling is left out, which can move the gradients at and beside Gd. In our tests it moved some heavy elements' by next to nothing, and Bi's in Bi₂Se₃ by over half.", "The gradients are those of the magnetic state, whose order, uneven filling of the orbitals or slight distortion can give a site a gradient or an asymmetry that the structure's symmetry forbids.", "The remaining notes are on the crystal's structure and ground state.", "r²SCAN can give a metal moments that are too large, or that the real one lacks, and can choose the wrong order."], "structure": {"cell": {"a": 5.421, "c": 23.984}, "sites": [["Gd", "3a", 0, 0, 0], ["Gd", "6c", 0, 0, 0.2501], ["Gd", "6c", 0, 0, 0.4165], ["Fe", "6c", 0, 0, 0.1196], ["B", "18g", 0.333, 0, 0.5]], "relaxed_in": "r²SCAN", "starting_structure": "a calculated one from the Open Quantum Materials Database"}, "values": {"sites": {"Gd1": {"isomer_shift_mm_per_s": 0.04, "quadrupole_coupling_mm_per_s": -8.49, "Vzz_1e21_V_per_m2": -19.3, "asymmetry": 0, "Vzz_axis": "along c (towards a neighbouring Fe)"}, "Gd2": {"isomer_shift_mm_per_s": 0.32, "quadrupole_coupling_mm_per_s": -5.51, "Vzz_1e21_V_per_m2": -12.5, "asymmetry": 0, "Vzz_axis": "along c"}, "Gd3": {"isomer_shift_mm_per_s": 0.28, "quadrupole_coupling_mm_per_s": -5.47, "Vzz_1e21_V_per_m2": -12.4, "asymmetry": 0, "Vzz_axis": "along c"}}, "mean_isomer_shift_mm_per_s": 0.25}, "ground_state": {"method": "r²SCAN", "program": "dft", "energy_above_hull_meV_per_atom": 0, "magnetic_order": "ferrimagnetic"}, "notes_on_the_results": {"notes": ["No hyperfine field is given, since in our tests at Eu and Gd its contact part was 3 to 8 times the whole measured field."]}, "run_times": {"this_property": ["r²SCAN single point with electric field gradients, 2 runs (13 atoms, spin-polarised): 37 s (500 k-points) and 87 s (1,323 k-points) on 16 vCPUs (AMD EPYC)."]}}